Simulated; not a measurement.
{"material": "amorphous SiO₂/largely crystalline HfO₂ with an oxide layer of 50% In and 50% Li", "family": "dipole layers between amorphous silica and largely crystalline hafnia", "design": {"dopant": "Li", "codopant": "In", "share": 50}, "added_cations_1e14_per_cm2": {"In": 3.63, "Li": 3.63}, "method": "Learned potentials made this structure. NEP89 quenched the two films, and PET-MAD relaxed them, and then, with every mass set to 25 u, melted the middle of the stack at 5000 K, held it at 3200 K for 4.5 ps, cooled it to 1400 K in 9 ps and then to 100 K, and relaxed it. r²SCAN at 500 eV (PAW, Γ point, dipole correction) then relaxed it for up to 12 steps, towards 0.12 eV/Å. Atoms tagged 0 stayed where the potentials put them, and those tagged 2 moved as one body. The undoped stacks' and crystalline oxides' values were calculated beforehand in the DFT code, with the same PAW files. A threshold shift is the vacuum step of a blank, which is the same stack with a layer of HfO₂, less this stack's.", "check_against_measurements": "This method missed its check: for six elements, differences between mean shifts were 0.32 V off, where 0.25 was allowed and predicting no change gives 0.44. That supports a large change's direction, and not its size. The other quantities are unchecked. No measured shift was compared for In. No measured shift was compared for Li.", "limits": "There is no silicon channel, gate metal or fixed charge, and the layer was put at the interface by hand. The potentials have no explicit long-range electrostatics. PET-MAD's energies favour large dipoles more than r²SCAN's do, so it probably exaggerates differences between layers. The slab's free faces can set its gap. The melt's height is fixed by an assumed volume for each oxide, which the added thickness mostly repeats.", "note": "This is one small glass. Its step scatters from glass to glass by 0.6 to 1.2 V, depending on the layer, so only the mean of many is a prediction. A state's shares are as the DFT code divides it among the atoms, and another division would give other shares.", "zero_of_the_shifts": "The blank only adds HfO₂ to HfO₂, which should shift nothing, yet its vacuum step lies 0.26 ± 0.05 V from that of the stack with no layer, for an unknown cause. So the zero of these shifts is unsure by about that much, and those from the blank were mostly more negative than the measured ones.", "threshold_shift_of_all_cells_V": {"mean": -0.662, "standard_error": 0.074, "cells": 127, "mean_from_the_stack_with_no_layer": -0.394}, "r2SCAN": {"vacuum_step_hafnia_less_silica_eV": -0.946, "slab_gap_eV": 3.753, "highest_filled_state_shares": {"O": 0.95, "Si": 0.0, "Hf": 0.04, "Li": 0.0, "In": 0.0}, "lowest_empty_state_shares": {"O": 0.57, "Si": 0.04, "Hf": 0.14, "Li": 0.03, "In": 0.22}, "threshold_shift_V": -0.68, "largest_force_left_eV_per_angstrom": 0.09, "dopants": {"In": {"effective_coordination_number": 5.17, "oxygen_bond_angstrom": 2.154, "share_of_its_oxygens_on_Si": 0.55, "share_of_its_oxygens_on_Hf": 0.55}, "Li": {"effective_coordination_number": 2.85, "oxygen_bond_angstrom": 1.998, "share_of_its_oxygens_on_Si": 0.77, "share_of_its_oxygens_on_Hf": 0.31}}, "Si_O_Si_bridges": 41, "oxygens_on_one_Si": 14, "O_O_bonds": 0}, "structure_from_the_learned_potentials": {"cell_angstrom": [10.5, 10.5, 28.0], "elements": "O Si O O O O O O O O O O O Si Si Si O O Si Si O O O O Si Si O Si Si O Si O Si O O O O Si O Si Si O O O Si O O O O O Si O O O O O O O Si O Si O Si O O Si Si Si Si O O O O Hf O O O Hf O O O Hf O O Hf O O Hf Hf O O Hf O O O O Hf O O O O Hf Hf O Hf O Hf Hf O Hf O O O Hf O O Hf O O Hf O O O Hf Hf O Hf O O O O Hf Hf O O Hf O O O O O Hf O O Li Li O In Li O In In O O O O O Li O In", "tags": "1001100011101111001100100000111001101100011111010110100111100001110011001211212221112211222111111221212222212112122211212211211122122112211122211111111111111111", "positions_angstrom": [[7.253, 8.515, 11.897], [8.002, 7.991, 5.954], [7.133, 3.147, 7.325], [7.948, 6.509, 9.335], [2.878, 7.21, 10.565], [8.863, 3.274, 5.417], [6.727, 7.056, 5.567], [1.797, 2.548, 8.404], [2.388, 6.858, 13.238], [4.149, 4.958, 12.611], [2.868, 4.469, 10.43], [3.029, 1.208, 6.49], [8.564, 0.24, 11.281], [6.276, 8.107, 13.152], [10.488, 4.82, 11.155], [1.122, 5.856, 13.657], [7.755, 9.486, 5.292], [6.931, 1.698, 5.068], [3.649, 3.772, 11.632], [2.972, 1.478, 13.6], [6.109, 5.636, 7.7], [7.339, 0.576, 7.428], [0.715, 5.857, 10.147], [2.779, 5.827, 8.305], [5.842, 5.8, 6.113], [6.678, 1.872, 8.195], [9.803, 2.257, 7.873], [6.895, 0.259, 5.87], [4.963, 9.143, 9.402], [10.347, 6.792, 13.918], [3.969, 6.397, 13.295], [10.271, 7.116, 8.085], [10.006, 3.238, 6.554], [10.24, 1.196, 12.758], [4.907, 2.885, 11.059], [5.298, 10.439, 5.872], [6.121, 4.972, 10.203], [6.408, 3.448, 10.726], [10.113, 4.796, 7.0], [2.876, 5.554, 6.706], [8.895, 7.682, 8.743], [7.013, 2.322, 9.7], [7.344, 3.345, 12.011], [6.45, 9.869, 9.738], [7.712, 9.494, 10.675], [0.344, 0.933, 10.067], [8.03, 8.326, 7.538], [2.861, 2.575, 12.359], [1.516, 6.285, 6.121], [6.872, 6.736, 13.781], [10.259, 0.229, 11.442], [4.183, 9.732, 8.037], [4.76, 7.652, 12.633], [0.881, 2.665, 5.905], [4.234, 6.1, 5.982], [8.966, 8.764, 9.915], [0.426, 9.288, 11.702], [4.053, 9.688, 10.6], [2.329, 5.911, 9.855], [3.01, 3.944, 6.512], [10.464, 6.344, 6.661], [6.355, 4.455, 5.298], [4.367, 0.51, 7.075], [9.138, 5.469, 11.742], [10.398, 3.421, 10.301], [6.362, 6.212, 9.17], [2.219, 2.569, 6.824], [7.271, 3.165, 5.712], [0.341, 2.307, 9.176], [5.428, 7.555, 9.342], [9.401, 7.14, 5.655], [5.075, 1.674, 7.978], [2.189, 0.927, 17.327], [9.299, 10.092, 22.504], [1.806, 1.97, 14.616], [4.34, 6.255, 14.867], [5.798, 8.628, 21.111], [9.19, 8.504, 18.626], [2.299, 0.851, 20.924], [2.299, 3.376, 21.112], [7.549, 0.885, 22.88], [5.31, 2.752, 15.699], [1.756, 7.349, 16.997], [9.572, 1.831, 16.774], [7.548, 7.51, 21.401], [4.047, 6.136, 22.872], [5.022, 5.875, 17.367], [10.463, 1.464, 14.751], [2.299, 10.093, 22.506], [4.05, 8.944, 22.932], [9.297, 0.845, 20.921], [6.093, 0.823, 18.783], [6.241, 7.859, 16.463], [6.035, 4.184, 14.485], [4.43, 1.589, 14.323], [7.512, 7.434, 19.24], [8.655, 3.666, 16.472], [4.049, 0.886, 22.876], [2.299, 8.626, 21.113], [9.072, 3.063, 14.519], [5.799, 6.102, 20.919], [2.11, 6.559, 18.842], [4.048, 2.261, 21.405], [9.298, 3.371, 21.116], [5.799, 4.845, 22.501], [7.546, 3.695, 22.931], [4.047, 7.512, 21.402], [6.302, 5.843, 15.704], [7.548, 8.944, 22.927], [5.321, 9.645, 16.002], [4.269, 2.0, 19.174], [0.55, 3.692, 22.931], [9.768, 4.868, 17.541], [5.8, 10.094, 22.504], [9.3, 8.623, 21.113], [0.546, 6.134, 22.881], [9.503, 1.131, 18.695], [0.132, 9.966, 18.34], [9.302, 6.095, 20.92], [2.541, 2.527, 18.329], [2.293, 6.1, 20.922], [4.049, 3.695, 22.93], [9.271, 7.967, 16.83], [1.598, 9.633, 16.75], [0.548, 7.506, 21.406], [3.845, 7.452, 19.274], [5.68, 7.506, 18.422], [0.389, 10.118, 15.33], [0.549, 8.942, 22.932], [7.548, 6.136, 22.872], [5.938, 1.055, 16.69], [2.298, 4.844, 22.504], [7.548, 2.258, 21.406], [0.36, 7.354, 19.327], [2.231, 4.694, 18.226], [0.549, 2.258, 21.405], [5.798, 3.378, 21.11], [6.098, 9.337, 14.162], [8.332, 5.447, 15.406], [3.667, 3.304, 16.596], [5.801, 0.852, 20.924], [9.299, 4.843, 22.504], [0.546, 0.883, 22.876], [0.612, 2.298, 19.248], [8.451, 1.915, 12.313], [9.599, 7.52, 12.286], [0.951, 4.713, 12.511], [3.121, 5.341, 16.346], [9.469, 4.951, 19.409], [3.434, 9.362, 15.94], [7.998, 4.773, 13.369], [2.499, 8.848, 11.736], [6.743, 3.853, 16.861], [2.849, 0.072, 12.851], [7.657, 2.116, 19.196], [5.341, 9.521, 18.189], [7.968, 10.17, 18.635], [4.035, 0.937, 11.257], [1.418, 5.183, 15.12], [10.247, 6.403, 16.073]]}, "structure_after_r2SCAN": {"cell_angstrom": [10.5, 10.5, 28.0], "elements": "O Si O O O O O O O O O O O Si Si Si O O Si Si O O O O Si Si O Si Si O Si O Si O O O O Si O Si Si O O O Si O O O O O Si O O O O O O O Si O Si O Si O O Si Si Si Si O O O O Hf O O O Hf O O O Hf O O Hf O O Hf Hf O O Hf O O O O Hf O O O O Hf Hf O Hf O Hf Hf O Hf O O O Hf O O Hf O O Hf O O O Hf Hf O Hf O O O O Hf Hf O O Hf O O O O O Hf O O Li Li O In Li O In In O O O O O Li O In", "tags": "1001100011101111001100100000111001101100011111010110100111100001110011001211212221112211222111111221212222212112122211212211211122122112211122211111111111111111", "positions_angstrom": [[7.344, 8.488, 11.853], [8.002, 7.991, 5.954], [7.133, 3.147, 7.325], [7.954, 6.521, 9.349], [2.898, 7.262, 10.537], [8.863, 3.274, 5.417], [6.727, 7.056, 5.567], [1.797, 2.548, 8.404], [2.496, 6.877, 13.214], [4.218, 4.952, 12.62], [2.946, 4.512, 10.426], [3.029, 1.208, 6.49], [8.586, 0.252, 11.296], [6.396, 8.095, 13.124], [10.546, 4.828, 11.152], [1.23, 5.87, 13.634], [7.755, 9.486, 5.292], [6.931, 1.698, 5.068], [3.714, 3.787, 11.617], [3.053, 1.522, 13.575], [6.109, 5.636, 7.7], [7.339, 0.576, 7.428], [0.76, 5.87, 10.147], [2.779, 5.827, 8.305], [5.842, 5.8, 6.113], [6.678, 1.872, 8.195], [9.803, 2.257, 7.873], [6.895, 0.259, 5.87], [4.979, 9.145, 9.403], [10.468, 6.813, 13.905], [4.074, 6.41, 13.275], [10.271, 7.116, 8.085], [10.006, 3.238, 6.554], [10.295, 1.176, 12.776], [4.968, 2.89, 11.059], [5.298, 10.439, 5.872], [6.159, 4.966, 10.202], [6.469, 3.443, 10.723], [10.113, 4.796, 7.0], [2.876, 5.554, 6.706], [8.895, 7.682, 8.743], [7.044, 2.314, 9.689], [7.423, 3.328, 11.993], [6.468, 9.873, 9.743], [7.753, 9.507, 10.655], [0.352, 0.943, 10.068], [8.03, 8.326, 7.538], [2.905, 2.584, 12.308], [1.516, 6.285, 6.121], [7.001, 6.739, 13.77], [10.281, 0.239, 11.444], [4.183, 9.732, 8.037], [4.888, 7.639, 12.599], [0.881, 2.665, 5.905], [4.234, 6.1, 5.982], [9.001, 8.803, 9.87], [0.452, 9.294, 11.693], [4.076, 9.707, 10.598], [2.367, 5.938, 9.856], [3.01, 3.944, 6.512], [10.464, 6.344, 6.661], [6.355, 4.455, 5.298], [4.367, 0.51, 7.075], [9.202, 5.481, 11.746], [10.438, 3.44, 10.291], [6.372, 6.211, 9.171], [2.219, 2.569, 6.824], [7.271, 3.165, 5.712], [0.345, 2.312, 9.174], [5.44, 7.556, 9.341], [9.401, 7.14, 5.655], [5.075, 1.674, 7.978], [2.453, 0.946, 17.316], [9.588, 10.162, 22.459], [1.909, 2.053, 14.6], [4.48, 6.29, 14.84], [6.088, 8.698, 21.066], [9.464, 8.55, 18.601], [2.588, 0.921, 20.879], [2.589, 3.446, 21.068], [7.838, 0.955, 22.835], [5.451, 2.753, 15.645], [2.02, 7.363, 16.952], [9.786, 1.862, 16.742], [7.837, 7.58, 21.356], [4.336, 6.206, 22.827], [5.188, 5.926, 17.352], [10.594, 1.469, 14.758], [2.588, 10.163, 22.46], [4.339, 9.014, 22.887], [9.586, 0.916, 20.876], [6.369, 0.878, 18.734], [6.482, 7.862, 16.44], [6.154, 4.202, 14.445], [4.526, 1.653, 14.252], [7.792, 7.486, 19.201], [8.772, 3.659, 16.472], [4.338, 0.956, 22.831], [2.588, 8.696, 21.068], [9.103, 3.016, 14.509], [6.089, 6.172, 20.874], [2.4, 6.614, 18.808], [4.338, 2.331, 21.36], [9.588, 3.441, 21.071], [6.088, 4.915, 22.456], [7.835, 3.766, 22.886], [4.336, 7.582, 21.357], [6.438, 5.857, 15.687], [7.837, 9.014, 22.882], [5.568, 9.651, 15.997], [4.546, 2.057, 19.126], [0.839, 3.763, 22.886], [9.916, 4.87, 17.507], [6.089, 10.164, 22.459], [9.59, 8.693, 21.068], [0.835, 6.204, 22.836], [9.774, 1.179, 18.669], [0.394, 10.019, 18.312], [9.591, 6.165, 20.875], [2.797, 2.556, 18.302], [2.582, 6.17, 20.877], [4.338, 3.765, 22.885], [9.55, 8.029, 16.803], [1.832, 9.654, 16.729], [0.837, 7.576, 21.361], [4.118, 7.54, 19.246], [5.943, 7.538, 18.408], [0.626, 10.152, 15.319], [0.838, 9.012, 22.887], [7.837, 6.207, 22.827], [6.161, 1.078, 16.623], [2.588, 4.914, 22.459], [7.837, 2.328, 21.361], [0.655, 7.427, 19.281], [2.447, 4.74, 18.224], [0.838, 2.328, 21.36], [6.088, 3.448, 21.065], [6.259, 9.343, 14.12], [8.472, 5.436, 15.396], [3.827, 3.34, 16.544], [6.09, 0.922, 20.878], [9.588, 4.913, 22.459], [0.836, 0.953, 22.831], [0.876, 2.353, 19.211], [8.468, 1.88, 12.473], [9.678, 7.546, 12.302], [1.027, 4.724, 12.496], [3.265, 5.381, 16.312], [9.737, 4.965, 19.385], [3.686, 9.404, 15.946], [8.093, 4.746, 13.361], [2.528, 8.878, 11.741], [6.855, 3.862, 16.826], [2.902, 0.096, 12.863], [7.933, 2.194, 19.129], [5.643, 9.558, 18.169], [8.24, 10.23, 18.621], [4.087, 0.953, 11.253], [1.553, 5.195, 15.089], [10.397, 6.389, 16.057]]}, "run_times": ["melt and quench of 2 cells with the learned potential PET-MAD, 64 runs (160 atoms): 4,083 to 8,524 s each on 4 vCPUs (AMD EPYC).", "r²SCAN relaxation, 127 runs (160 atoms): 105 to 904 s each on 16 vCPUs (AMD EPYC, Intel Xeon).", "HSE06 single point, 4 runs (160 atoms): 442 to 1,433 s each on 16 vCPUs (AMD EPYC, Intel Xeon)."]}